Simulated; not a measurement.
{"formula": "Rb3Sb2Br9", "space_group": "P-3m1", "property": "large polarons", "method": {"name": "r²SCAN+rVV10, by Fröhlich's model and Feynman's solution of it, from the band masses, the Born charges and the vibrations at Γ, with the response to a field in r²SCAN", "program": "dft", "known_error": "In our tests on six simple semiconductors and halides, the electrons' coupling lay within 20% of the value that follows from measurements in five (listed by Devreese, arXiv:cond-mat/0004497) and was half of it in CuCl (whose measured phonon we took from memory), and holes, edges of d or f bands and compounds of Pb, Bi or Po weren't tested."}, "notes": ["Spin–orbit coupling is left out. Where an edge is made of the levels of Sb or Br, other than s levels, it can change that carrier's mass severalfold, and the other values change with the mass.", "Masses are in electron masses, at the polar phonons' energy from each band edge, and α is the Fröhlich coupling. The model leaves out short-range forces, which can trap a carrier whatever its α.", "Here k is in the reciprocal vectors of the cell that is given.", "The remaining notes are on the crystal's structure and ground state.", "A real form can lie above another if it is made at high pressure or temperature. DFT can also misrank two forms, as r²SCAN puts rutile above anatase, and hcp Co above bcc.", "The gap of a halide in r²SCAN+rVV10 is typically 25 to 35% too narrow, by our tests.", "With spin–orbit coupling a gap in r²SCAN+rVV10 is usually too narrow, so it needn't be nearer the real one than the gap without."], "caution": "Some of these results are doubtful; see the notes after them.", "values": {"electron_frohlich_coupling": null, "electron_polaron_binding_meV": null, "electron_polaron_mass_m_e": null, "hole_frohlich_coupling": null, "hole_polaron_binding_meV": null, "hole_polaron_mass_m_e": null, "mean_longitudinal_polar_phonon_meV": null}, "structure": {"cell": {"a": 7.736, "c": 9.597}, "sites": [["Rb", "1a", 0, 0, 0], ["Rb", "2d", "1/3", "2/3", 0.3329], ["Sb", "2d", "1/3", "2/3", 0.8072], ["Br", "3e", 0.5, 0, 0], ["Br", "6i", 0.1658, 0.8342, 0.6582]], "relaxed_in": "r²SCAN+rVV10", "starting_structure": "a calculated one from the Materials Project"}, "ground_state": {"method": "r²SCAN+rVV10", "program": "dft", "energy_above_hull_meV_per_atom": 14, "magnetic_order": "none"}, "notes_on_the_results": {"notes": ["A vibration at Γ is too near zero to tell whether the crystal would distort. It lies at 18i cm⁻¹, and its kinetic energy is 98% Br.", "ε∞ is 4.26. What follows is for the undistorted crystal, and leaves out any vibration that stays imaginary with the long wave's own field. By the others, 1/ε∞ − 1/ε₀, as a mean over directions, is 0.167. The longitudinal polar modes that screen most lie between 6 and 26 meV. One mean stands for them only roughly. Of all this, only ε∞ counts as a value.", "Electrons, at Γ: the conductivity mass is 0.34, and α uses ⟨√m⟩² = 0.34. Summed over the polar modes, α is 3.08, and with a mean phonon of 15 meV the length √(ħ/2mω) is 27.4 Å. The polaron is bound by 48.5 meV, and its mass is 0.64. None of these numbers for the electrons counts as a value, since the crystal may distort, and since in r²SCAN+rVV10 another valley at a point near k = (0, 0.24, 0.36), or a flat stretch of the band, lies within 0.05 eV of their edge, and the model leaves that out.", "Holes, at Γ: the conductivity mass is 1.2, and α uses ⟨√m⟩² = 2.1. Summed over the polar modes, α is 7.57, and with a mean phonon of 15 meV the length √(ħ/2mω) is 11.0 Å. The polaron is bound by 137 meV, and its mass is 1300. With the band's anisotropy, the coupling is taken to add to the polaron's mass as α = 16.18 would in a round band. By direction and band, the masses run from about 0.30 to 7.8 or more, so one mass stands for them only roughly. The polaron's binding and mass are unsure, since so strongly coupled a carrier may well trap itself and hop, which a large polaron's model doesn't describe. None of these numbers for the holes counts as a value, since the crystal may distort.", "The remaining notes are on the crystal's structure and ground state.", "The crystal lies 14 meV per atom above another structure of this formula, one from the Materials Project in space group P2_1/c."]}, "run_times": {"this_property": ["r²SCAN+rVV10 finite-difference Γ-point phonons with their ground state (14 atoms, 36 k-points): 45 s on 16 vCPUs (AMD EPYC).", "r²SCAN DFPT permittivity and Born charges with their ground state (14 atoms, 36 k-points, further k-points of its own for the field's response): 12 s on 16 vCPUs (AMD EPYC).", "r²SCAN+rVV10 single point with band energies (14 atoms, 18 k-points, bands at 56 k-points): 6 s on 16 vCPUs (AMD EPYC).", "r²SCAN+rVV10 single point with band energies, 2 runs (14 atoms, 18 k-points): 8 s (bands at 12 k-points) and 10 s (bands at 5 k-points) on 4 vCPUs (AMD EPYC).", "Together these used 18 vCPU-minutes."]}}